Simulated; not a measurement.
{"formula": "La2ScMg", "space_group": "Imm2", "property": "magnetic ground state among collinear orders", "method": {"name": "r²SCAN", "program": "dft", "known_error": "On metals with no moment on V to Ni or in an f shell in our tests, it told rightly whether a magnet has a net moment or is an antiferromagnet in 4 of 7, gave moments to 7 of 18 that have no magnetic order, and made weak magnets' moments several times too large. Its competing phases and elements may have used any of our builds. Put on one zero, their energies agreed within 0.13 meV per atom in nine of ten, but about one magnetic run in fifty ended in another state."}, "notes": ["The moments are spins alone, and a site's is that within a sphere whose radius is about 0.4 of its atom's shortest bond.", "A label such as La2 counts that element's sites, in the structure's order."], "caution": "Some of these results are doubtful; see the notes after them.", "values": {"magnetic_order": "antiferromagnetic", "kind_of_order_is_decided_in_this_method": false, "net_moment_μB_per_formula_unit": 0.0, "site_moments_μB": {"La2": [0.05, -0.05], "Sc": [0.17, -0.17]}, "list_of_orders": [{"order": "the ground state's order (spins opposed in all of the Sc–Sc pairs at 3.83 Å)", "energy_meV_per_magnetic_atom": -2.3}, {"order": "no moments", "energy_meV_per_magnetic_atom": 0}]}, "structure": {"cell": {"a": 3.834, "b": 5.667, "c": 11.354}, "sites": [["La", "2a", 0, 0, 0], ["La", "2b", 0, 0.5, 0.2274], ["Sc", "2a", 0, 0, 0.4616], ["Mg", "2b", 0, 0.5, 0.7505]], "relaxed_in": "r²SCAN", "starting_structure": "a calculated one from the Alexandria database"}, "ground_state": {"method": "r²SCAN", "program": "dft", "energy_above_hull_meV_per_atom": 65}, "notes_on_the_results": {"notes": ["By their coarse meshes of k-points, the list's energies can be several meV off.", "The magnetic order is undecided, since the lowest states are too close to rank with confidence. The values are for one of them. Spins are opposed in all of the Sc–Sc pairs at 3.83 Å. The spins form alternating (101) layers, 3.6 Å apart. Only some starts reach its moments, and DFT often gives such a metal moments that the real one lacks, so this one's may not be real.", "This is the lowest state found from seven collinear starts. The list's distances and energies, per Sc, are from rougher runs with fewer k-points, on the structure relaxed from parallel spins. With the full k-points, and relaxed only where that promised a gain, this state lies 2.8 meV per Sc below the state without moments. Relaxing this order promised next to no gain, so its structure is the one to which the parallel start relaxed."]}}